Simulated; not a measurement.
{"formula": "Mn4FeC2", "space_group": "C2", "property": "electric field gradients and quadrupole couplings", "method": {"name": "r²SCAN", "program": "dft", "known_error": "In our tests on 74 crystals, none a known magnet or with a U, 83 quadrupole couplings lay typically 10% from the measured ones, but small ones can be far off, and in four salts with nearly degenerate d orbitals Fe's Mössbauer splittings were mostly 1.6 to 3 times too large."}, "notes": ["The gradients are for atoms at rest. Vzz is the tensor's principal value of largest size. A coupling is the size of eQVzz/h, for the isotope's tabulated quadrupole moment Q (Stone, IAEA, INDC(NDS)-0833, 2021). A site's number counts its element's sites in the structure's order.", "The gradients are those of the magnetic state, whose order, uneven filling of the orbitals or slight distortion can give a site a gradient or an asymmetry that the structure's symmetry forbids. Where it makes a site's atoms differ, the largest is given. An NQR line leaves out the hyperfine field of that order, which would split it.", "The remaining notes are on the crystal's structure and ground state.", "r²SCAN puts the magnetic metals Cr, Fe and Co too low in energy beside many of their compounds, so one that has been made can seem unstable, most of all where that element is among its competing phases.", "r²SCAN can give a metal moments that are too large, or that the real one lacks, and can choose the wrong order.", "r²SCAN's large moments on Mn made several metals' volumes over 5% too large in our tests."], "caution": "Some of these results are doubtful; see the notes after them.", "values": {"sites": {"Mn1": {"Vzz_1e21_V_per_m2": 2.94, "asymmetry": 0.2, "Vzz_axis": "along b", "isotope": "55Mn", "quadrupole_coupling_size_MHz": 23.4, "highest_NQR_line_MHz": 6.97}, "Mn2": {"Vzz_1e21_V_per_m2": -4.54, "asymmetry": 0.55, "Vzz_axis": "at 37° to its shortest bond (to C)", "isotope": "55Mn", "quadrupole_coupling_size_MHz": 36.3, "highest_NQR_line_MHz": 10.3}, "Mn3": {"Vzz_1e21_V_per_m2": -6.45, "asymmetry": 0.5, "Vzz_axis": "towards a neighbouring C", "isotope": "55Mn", "quadrupole_coupling_size_MHz": 51.5, "highest_NQR_line_MHz": 14.8}, "Mn4": {"Vzz_1e21_V_per_m2": -6.01, "asymmetry": 0.12, "Vzz_axis": "towards a neighbouring C", "isotope": "55Mn", "quadrupole_coupling_size_MHz": 48.0, "highest_NQR_line_MHz": 14.4}, "Mn5": {"Vzz_1e21_V_per_m2": 3.87, "asymmetry": 0.1, "Vzz_axis": "at 86° to its shortest bond (to C)", "isotope": "55Mn", "quadrupole_coupling_size_MHz": 30.9, "highest_NQR_line_MHz": 9.25}, "Fe": {"Vzz_1e21_V_per_m2": -2.42, "asymmetry": 0.92}, "C1": {"Vzz_1e21_V_per_m2": -0.94, "asymmetry": 0.25}, "C2": {"Vzz_1e21_V_per_m2": -0.92, "asymmetry": 0.77}}}, "structure": {"cell": {"a": 11.81, "b": 4.65, "c": 5.242, "beta": 97.12}, "sites": [["Mn", "2a", 0, 0, 0], ["Mn", "2b", 0, 0.1787, 0.5], ["Mn", "4c", 0.0996, 0.6738, 0.6676], ["Mn", "4c", 0.1026, 0.4977, 0.165], ["Mn", "4c", 0.2115, 0.1665, 0.5623], ["Fe", "4c", 0.2161, 0.9933, 0.0649], ["C", "4c", 0.1122, 0.2642, 0.8348], ["C", "4c", 0.1135, 0.8969, 0.3338]], "relaxed_in": "r²SCAN", "starting_structure": "a calculated one from the Materials Project"}, "ground_state": {"method": "r²SCAN", "program": "dft", "energy_above_hull_meV_per_atom": 104, "magnetic_order": "ferrimagnetic"}, "notes_on_the_results": {"notes": ["By Löwdin's projections, Mn2's d orbitals hold 5.74 electrons, and dxy + dx²−y² − (dxz + dyz)/2 − dz² is −0.11, with z along the axis of Vzz; Mn3's d orbitals hold 5.68 electrons, and dxy + dx²−y² − (dxz + dyz)/2 − dz² is −0.07, with z along the axis of Vzz; Mn4's d orbitals hold 5.69 electrons, and dxy + dx²−y² − (dxz + dyz)/2 − dz² is −0.01, with z along the axis of Vzz. These counts move charge from anions to cations, so they compare only between sites with like neighbours, and to about 0.03 electron. A positive imbalance makes Vzz more positive, but uneven p orbitals, which aren't counted, often outweigh it.", "At Fe, C1 and C2, a coarser mesh of k-points may change the gradient by up to a quarter, or by 0.04 × 10²¹ V/m² where it is small.", "Where the asymmetry is near 1, Vzz's sign and axis say little.", "The remaining notes are on the crystal's structure and ground state.", "A non-collinear magnetic order, of which none was calculated, is likely to be lower."]}, "run_times": {"this_property": ["r²SCAN single point with electric field gradients, 2 runs (14 atoms, spin-polarised): 2.1 min (720 k-points) and 4.1 min (1,440 k-points) on 16 vCPUs (AMD EPYC).", "r²SCAN single point (14 atoms, 720 k-points, spin-polarised): 2.6 min on 16 vCPUs (AMD EPYC).", "Together these used 2.3 vCPU-hours."]}}